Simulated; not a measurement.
{"formula": "CaCu3Mn4O12", "space_group": "Im-3", "property": "refractive index and optical absorption", "method": {"name": "r²SCAN+U by independent particles, moved to HSE06's gap, without excitons, local fields, phonons or spin–orbit coupling", "program": "dft", "known_error": "We have no test on magnets, and in our tests on 54 other crystals with direct gaps over 1.2 eV, it missed the refractive index measured below the gap by 3% on average."}, "notes": ["HSE06 can hold up moments and open a false gap in a compound that is really a metal, as many with one d electron or a mixed valence are.", "The onsets share the error of HSE06's gap. In our tests on 44 magnetic insulators of 3d metals, HSE06 missed the measured gap, mostly an edge of absorption, by 0.7 eV on average, and was usually too wide.", "The remaining notes are on the crystal's structure and ground state.", "r²SCAN binds monovalent Cu in oxides too weakly against divalent Cu and the metal, by about 0.1 eV for each Cu atom in our test against measurement. So it makes Cu₂O unstable against CuO and Cu, though the real one is stable.", "r²SCAN+U can choose the wrong magnetic order, or give one to a crystal that really has none."], "caution": "Some of these results are doubtful; see the notes after them.", "structure": {"cell": {"a": 7.2}, "sites": [["Ca", "2a", 0, 0, 0], ["Cu", "6b", 0, 0.5, 0.5], ["Mn", "8c", 0.25, 0.25, 0.25], ["O", "24g", 0, 0.1813, 0.302]], "relaxed_in": "r²SCAN+U (U = 1.7 eV on Mn)", "starting_structure": "a calculated one from the Materials Project"}, "values": {"refractive_index_at_long_wavelengths": 2.77, "electronic_permittivity": 7.65, "refractive_index_at_589_nm": 3.18, "abbe_number": null, "onset_of_direct_absorption_at_1_per_μm_eV": 2.19, "onset_above_band_gap_eV": 0.9, "onset_of_direct_absorption_at_10_per_μm_eV": 2.84, "direct_absorption_at_589_nm_per_μm": 0.1, "efficiency_of_an_ideal_solar_cell_0.5_μm_thick_by_direct_absorption_percent": 9.8}, "ground_state": {"method": "r²SCAN+U", "program": "dft", "energy_above_hull_meV_per_atom": 1, "magnetic_order": "ferrimagnetic"}, "notes_on_the_results": {"notes": ["Every transition is moved up by 1.44 eV, which makes the least direct gap 2.08 eV, as in HSE06. The band gap in HSE06 is 1.29 eV, and without a phonon or the flip of a spin nothing is absorbed between the two.", "The transition across r²SCAN+U's least direct gap, at Γ, is forbidden or nearly so: its Kane energy 2|p|²/m is under 0.01 eV. The first transition at that point whose mean Kane energy is 1 eV or more lies 0.86 eV higher.", "Up to 9 eV, the mean ε₂, smoothed by 0.1 eV, has peaks of 9.1 at 3.1 eV, 9.6 at 5.1 eV and 9.6 at 5.8 eV.", "Light of 589 nm lies above the direct gap, so the index there is the real part of a complex one, which we haven't tested and which can change fast with the wavelength. The index rises by 0.3331 from 656 to 486 nm, for an Abbe number of 6.6, which doesn't count, since the crystal absorbs at or near those wavelengths.", "Sunlight (AM1.5G) offers 36.1 mA/cm² above the band gap of 1.29 eV, of which a film 500 nm thick on a mirror, with no reflection at its front, absorbs 11.1 by direct transitions. With only the radiative loss of a perfect absorber with that gap, a film's efficiency would be 9.8%. That is as uncertain as the absorption near the edge.", "The shift exceeds the gap that it corrects, so the strength of the absorption near the edge is uncertain. Where that absorption is strong, the index is uncertain too, even at long wavelengths. In a magnet one shift for all transitions is crude, and those within an ion's own shell, which colour many such crystals, are missing.", "The remaining notes are on the crystal's structure and ground state.", "The crystal's relaxation began in space group C2/m with 20 atoms in the primitive cell, and ended within 0.03 Å of the higher symmetry of space group Im-3.", "The crystal has moments on Cu, which has no U, and in our tests on such compounds so narrow a gap in r²SCAN+U was typically a seventh of HSE06's."]}, "run_times": {"this_property": ["HSE06 single point with band energies (20 atoms, 32 k-points, bands at 1 k-point, spin-polarised): 28 s on 16 vCPUs (AMD EPYC).", "r²SCAN+U single point with independent-particle optics (20 atoms, 8×8×8 k-mesh, 177 bands, k·p interpolation between the k-points, spin-polarised): 44 s on 16 vCPUs (AMD EPYC).", "r²SCAN+U single point with independent-particle optics (20 atoms, 8×8×8 k-mesh, 1 k-point for the optics, 50 empty bands, spin-polarised): 32 s on 16 vCPUs (AMD EPYC).", "Together these used 28 vCPU-minutes."]}}